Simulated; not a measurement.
{"formula": "CsIn4Cl5", "space_group": "C2/m", "property": "spin–orbit splittings at the band edges", "method": {"name": "r²SCAN with spin–orbit coupling", "program": "dft", "known_error": "In our tests on 11 semiconductors with no atom heavier than tellurium, r²SCAN's split-off energies were typically 5% under the measured ones (in Carrier and Wei, arXiv:cond-mat/0403409), while its gaps are usually too narrow, and its spin splittings have had only one test against measurement (Sakano et al., arXiv:1205.3005)."}, "notes": ["The bands, and so the gap, were made self-consistent with spin–orbit coupling, with no atom moved.", "The crystal has an inversion, which with time reversal keeps every level twofold, so no band's spins are split.", "Coordinates of k are in the reciprocal axes of the conventional cell.", "The remaining notes are on the crystal's structure and ground state.", "The gap of a halide in r²SCAN+rVV10 is typically 25 to 35% too narrow, by our tests."], "structure": {"cell": {"a": 15.002, "b": 4.653, "c": 10.791, "beta": 117.89}, "sites": [["Cs", "2a", 0, 0, 0], ["In", "4i", 0.199, 0, 0.7907], ["In", "4i", 0.4001, 0, 0.5953], ["Cl", "2c", 0, 0, 0.5], ["Cl", "4i", 0.2099, 0, 0.3313], ["Cl", "4i", 0.376, 0, 0.0936]], "relaxed_in": "r²SCAN+rVV10", "starting_structure": "a calculated one from the Alexandria database"}, "values": {"r²SCAN_gap_without_the_coupling_eV": 2.16, "r²SCAN_gap_with_the_coupling_eV": 2.14, "valence_top_at": "zone-boundary point k = (0.5, 0.5, −0.5)", "conduction_bottom_at": "zone-boundary point k = (0, 0, 0.5)", "valence_spin_splitting_meV": 0, "valence_spin_splitting_coefficient_α_eV_Å": 0, "conduction_spin_splitting_meV": 0, "conduction_spin_splitting_coefficient_α_eV_Å": 0}, "ground_state": {"method": "r²SCAN+rVV10", "program": "dft", "energy_above_hull_meV_per_atom": 120, "magnetic_order": "none"}, "notes_on_the_results": {"notes": ["Without the coupling, neither edge is a threefold level that lies clear of the other bands, so no split-off energy is given."]}, "run_times": {"this_property": ["r²SCAN single point, 2 runs (10 atoms): 10 s (30 k-points) and 26 s (120 k-points) on 4 vCPUs (Intel Xeon).", "r²SCAN single point with band energies (10 atoms, 30 k-points, bands at 91 k-points): 15 s on 16 vCPUs (Intel Xeon).", "r²SCAN single point with band energies, 2 runs (10 atoms, 30 k-points): 17 s (bands at 26 k-points) and 32 s (bands at 50 k-points) on 4 vCPUs (Intel Xeon).", "r²SCAN+SOC single point with band energies (10 atoms, 30 k-points, with a search for the band edges over many further k-points): 34 s on 16 vCPUs (Intel Xeon).", "Together these used 19 vCPU-minutes."]}}